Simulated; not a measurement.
{"formula": "La2WO6", "space_group": "P2_12_12_1", "property": "point defect", "of": {"defect": "interstitial W"}, "method": {"name": "HSE06 supercell at one k-point, with the atoms held where r²SCAN left them after a search in PBEsol, and corrected for its size", "program": "VASP 6.6.1, with our DFT code for the band gap and the permittivities, and pydefect 0.10.1 for the correction"}, "notes": ["Charges from +6 to −2 were calculated, in a supercell of 144 atoms whose images lie 12.8 Å apart. There, at one mean-value k-point, away from Γ, VASP relaxed 24 defect structures with PBEsol, and then, with r²SCAN, the best at each charge that the defect held. A relaxation stops, often at its first step in the second functional, once it is predicted to gain under 4 meV more in the first or 8 meV in the second, and that gain is counted. One that runs out of steps may have up to 50 meV left. The size correction (after Kumagai and Oba) uses a static permittivity of 28 to 48 by axis.", "Each charge's spin was chosen at a k-point that splits degenerate levels, and in PBEsol unless another came close there, so a higher one may be the true one. Only its likeliest places were calculated, so a lower one may have been missed. Only the nearest neighbours are listed, so longer bonds may be left out.", "In such a compound of W, HSE06's gap may be too wide as well as too narrow, and the levels' depths err with it.", "The remaining notes are on the crystal's structure and ground state.", "In a wide-gap oxide of Ti, V, Nb, Ta, Mo or W, the gap in r²SCAN is typically 0 to 15% below the measured edge of absorption, by our tests."], "caution": "Some of these results are doubtful; see the notes after them.", "values": {"host_band_gap_eV": 4.75, "stable_charges": null, "transition_levels": [{"charges": "+6/+5", "above_valence_band_eV": 2.64, "below_conduction_band_eV": 2.1}, {"charges": "+5/+3", "above_valence_band_eV": null, "below_conduction_band_eV": null}, {"charges": "+3/+2", "above_valence_band_eV": 3.23, "below_conduction_band_eV": 1.51}, {"charges": "+2/+1", "above_valence_band_eV": 3.85, "below_conduction_band_eV": 0.89}, {"charges": "+1/-1", "above_valence_band_eV": 4.09, "below_conduction_band_eV": 0.65}]}, "structure": {"cell": {"a": 7.517, "b": 10.39, "c": 12.809}, "sites": [["La", "4a", 0.02, 0.2229, 0.4131], ["La", "4a", 0.0676, 0.0844, 0.9154], ["La", "4a", 0.2367, 0.0476, 0.1739], ["La", "4a", 0.2387, 0.5544, 0.3657], ["W", "4a", 0.0353, 0.3778, 0.1308], ["W", "4a", 0.051, 0.7287, 0.819], ["O", "4a", 0.0011, 0.2928, 0.8162], ["O", "4a", 0.0227, 0.5576, 0.7701], ["O", "4a", 0.0256, 0.2033, 0.081], ["O", "4a", 0.0286, 0.9433, 0.0704], ["O", "4a", 0.0496, 0.5451, 0.2069], ["O", "4a", 0.0986, 0.9474, 0.4814], ["O", "4a", 0.1514, 0.2485, 0.6107], ["O", "4a", 0.1746, 0.6571, 0.9351], ["O", "4a", 0.1747, 0.3042, 0.2485], ["O", "4a", 0.1768, 0.8821, 0.8505], ["O", "4a", 0.1788, 0.8518, 0.2943], ["O", "4a", 0.2509, 0.5897, 0.5556]], "relaxed_in": "r²SCAN", "starting_structure": "a calculated one from the Materials Project"}, "ground_state": {"method": "r²SCAN", "program": "our DFT code", "energy_above_hull_meV_per_atom": 7, "magnetic_order": "none"}, "notes_on_the_results": {"notes": ["VASP then ran HSE06 on nine of the defect's structures and on the perfect cell, with the atoms held. Those are the states that were stable in r²SCAN or might become so, with any other spin that lay lowest in PBEsol but that neither of the two could hold, and the hybrid hasn't tested any other charge. The valence-band top is the perfect cell's highest level, moved by r²SCAN's step from its k-point to the true top, and the gap of 4.7 eV is HSE06's by our DFT code. These values leave out spin–orbit coupling, which narrows the ground state's gap by 0.09 eV.", "At a charge of +4 it was run only without spin, between two states that have spin. So a lower state there may have been missed, and the level that skips it isn't settled.", "As the Fermi level rises through the gap, the defect's charge seems to go from +6 to +5, then +3, then +2, then +1, then −1. (+6/+5) lies 2.64 eV above the valence-band top and 2.10 eV below the conduction-band bottom. (+5/+3) isn't settled, and came out 2.82 eV above the valence-band top and 1.92 eV below the conduction-band bottom. It takes more than one electron at once (negative U), and there the charge +4 lies 0.20 eV higher. (+3/+2) lies 3.23 eV above the valence-band top and 1.51 eV below the conduction-band bottom. (+2/+1) lies 3.85 eV above the valence-band top and 0.89 eV below the conduction-band bottom. (+1/−1) lies 4.09 eV above the valence-band top and 0.65 eV below the conduction-band bottom. It takes more than one electron at once (negative U), and there the charge 0 lies 0.17 eV higher.", "Counting from the valence-band top, the study from r²SCAN's energies, in the same gap, has (+6/+5) at 2.72 eV; (+5/+3) at 2.94 eV; (+3/+2) at 3.27 eV; (+2/+1) at 3.72 eV; (+1/0) at 3.84 eV; (0/−1) at 4.12 eV.", "At a charge of +3, with one unpaired electron and 78% of the atoms' spin on one W, it has 6 O at 1.99 to 2.08 Å, and one O atom has moved 1.0 Å towards it. At a charge of +5, with one unpaired electron and 74% of the atoms' spin on one W, it has 5 O at 1.82 to 2.04 Å. At a charge of +2, with two unpaired electrons and 79% of the atoms' spin on one W, it has 6 O at 2.03 to 2.13 Å, and one O atom has moved 0.9 Å towards it. At a charge of +6, it has 5 O at 1.76 to 1.99 Å, and 2 O atoms have moved 0.6 to 0.7 Å towards it. At a charge of +1, with one unpaired electron and 62% of the atoms' spin on one W, it has 6 O at 2.05 to 2.16 Å, and one O atom has moved 0.8 Å towards it.", "At a charge of 0, HSE06 leaves a force of 0.8 eV/Å, net of any in the perfect cell, on an atom of a localised state that misses being stable by 0.17 eV, so that state might gain up to some tenths of an eV by relaxing.", "Where W has a partly filled d or f shell, its levels are less sure, since its structures and spins come from semilocal functionals, and a hybrid too can misplace such a shell. At a charge of +6 the correction for the cell's size is 1.9 eV. It takes the charge as a point, and hasn't been tested here at so high a charge, so what rests on that state is less sure than usual.", "The remaining notes are on the crystal's structure and ground state.", "The crystal lies 7 meV per atom above another structure of this formula, one from the Materials Project in space group P2_12_12_1 too but with its atoms arranged differently."], "on_the_method": {"known_error": "This sort of defect wasn't checked systematically, but donors' levels deeper than 0.1 eV were 0.3 eV from measured ones on average, and anion vacancies' 0.5 eV."}}, "run_times": {"this_property": ["Our DFT code, r²SCAN single point (72 atoms, 12 k-points): 78 s on 4 vCPUs (Intel Xeon Platinum 8259CL).", "Our DFT code, HSE06 single point with band energies (72 atoms, 4 k-points, bands at 5 k-points): 13 min on 32 vCPUs (AMD EPYC).", "Our DFT code, r²SCAN single point with band energies (72 atoms, 24 k-points, bands at 4 k-points): 2.6 min on 4 vCPUs (Intel Xeon 6975P-C).", "Our DFT code, r²SCAN DFPT Γ-point phonons, permittivity and Born charges with their ground state (72 atoms, 12 k-points, further k-points of its own for the field's response): 10 min on 16 vCPUs (AMD EPYC).", "pydefect, finite-size charge corrections, 39 runs: 2 to 4 s each on 4 vCPUs, summing to 94 s.", "Its runs, timed or not, include those on the perfect crystal, and the semilocal search for the defect's structures."]}}